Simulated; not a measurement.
{"formula": "FeTiTe", "space_group": "F-43m", "property": "dielectric response", "method": {"name": "r²SCAN perturbation theory, at 0 K", "program": "dft"}, "notes": ["In our tests on crystals that have gaps under 1.5 eV and no Pb or Bi, the electronic permittivity was up to 40% off.", "The indices and the reflectance, at normal incidence, hold well below the gap and above the vibrations, and the polarisability is by Clausius and Mossotti's relation.", "The listed frequencies are harmonic, at Γ and transverse, with each degenerate set given once. Stability away from Γ wasn't calculated.", "The static permittivity is for a cell that keeps its shape, so it leaves out any part from a piezoelectric strain.", "The values leave out spin–orbit coupling.", "The remaining notes are on the crystal's structure and ground state.", "The gap in r²SCAN is typically 20 to 30% too narrow, by our tests.", "r²SCAN puts the magnetic metals Cr, Fe and Co too low in energy beside many of their compounds, so this crystal's energy above the hull may be too high."], "caution": "Some of these results are doubtful; see the notes after them.", "structure": {"cell": {"a": 5.844}, "sites": [["Fe", "4a", 0, 0, 0], ["Ti", "4c", 0.25, 0.25, 0.25], ["Te", "4d", 0.75, 0.75, 0.75]], "relaxed_in": "r²SCAN", "starting_structure": "a calculated one from the Materials Project"}, "values": {"static_permittivity": 35.4, "electronic_permittivity": 19.2, "ionic_permittivity": 16.1, "refractive_index": 4.38, "principal_refractive_indices": [4.384, 4.384, 4.384], "birefringence": 0.0, "reflectance_below_the_gap": 0.395, "electronic_polarisability_Å3_per_formula_unit": 10.2, "static_permittivity_tensor": [[35.4, 0, 0], [0, 35.4, 0], [0, 0, 35.4]], "electronic_permittivity_tensor": [[19.2, 0, 0], [0, 19.2, 0], [0, 0, 19.2]], "born_charges_e": [{"site": "Fe", "mean": -6.78}, {"site": "Ti", "mean": 3.58}, {"site": "Te", "mean": 3.2}], "infrared_active_frequencies_cm-1": [235, 268], "permittivity_that_each_adds": [0.1, 16.0], "other_optical_frequencies_cm-1": [], "highest_polar_longitudinal_frequency_cm-1": 363}, "ground_state": {"method": "r²SCAN", "program": "dft", "energy_above_hull_meV_per_atom": 150, "magnetic_order": "none"}, "notes_on_the_results": {"notes": ["The k-mesh may be coarse for the vibrations. It wasn't refined further, since a small error in their forces would change the static permittivity by under 4%.", "Of the 16.1 that the ions add to the mean permittivity, 16.0 comes from the vibration at 268 cm⁻¹ (kinetic energy 67% Fe and 28% Ti). The lowest vibration that adds 0.1 or more is at 235 cm⁻¹ (51% Ti and 40% Te), and adds 0.10. The polar vibrations' mean frequency, weighted by what each adds and taken over inverse squares, is 267 cm⁻¹.", "The lowest optical vibration's kinetic energy is 51% Ti and 40% Te, and the highest one's 67% Fe and 28% Ti."], "on_the_method": {"known_error": "In our tests against measurements, in r²SCAN, electronic permittivities over 5, in transition metals' compounds, were typically 16% too high (12 crystals), and static ones from 20 to 40 were 16% off (20, mostly measured at room temperature)."}}, "run_times": {"this_property": ["r²SCAN DFPT Γ-point phonons, permittivity and Born charges with their ground state (3 atoms, 7×7×7 k-mesh, further k-points of its own for the field's response): 13 s on 4 vCPUs (AMD EPYC)."]}}